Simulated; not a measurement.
{"material": "amorphous Hf₄₈Al₄₀Zr₁₂ oxide", "family": "amorphous high-κ oxides", "design": {"base": "Hf", "second": "Al", "second_percent": 40, "third": "Zr", "third_percent": 12, "fourth": null, "fourth_percent": 0, "nitrogen": 0}, "nominal_atomic_percent": {"Al": 14.29, "Hf": 17.14, "O": 64.29, "Zr": 4.29}, "method": "One cell of this glass, which learned potentials quenched from the melt and DFT then relaxed. One cell's values scatter about the glass's. Springs kept the hot anions from pairing. So fast a quench leaves more disorder than a real glass has, and the composition may really crystallise or unmix. VASP then calculated the cells in r²SCAN+rVV10 at one k-point, without spin. A cell counts as relaxed if no force is over 0.15 eV/Å. A learned potential proposes how the ions follow a strain or a field, and directions in which it slides are pinned. That can leave one cell's modulus a fifth too high. The moduli are Voigt's averages, an upper bound. Neighbours are counted within 1.32 times the cation's usual distance to its three nearest anions, and their means are over the cations. The mean bond length averages each kind of bond's median. The formation energy is from the elements' crystals and molecules, whose runs had their own cutoff and k-meshes, with no correction. The electrons' responses are plain r²SCAN's. The spectrum is of independent electrons on a finer mesh, with the empty bands raised by HSE06's shift. Tauc's line is fitted where α is 30,000 to 200,000 per cm, and no gap is given where it ends well below the cells' lowest transitions. The index is at 633 nm, from ε∞ in a finite field, with that spectrum's dispersion.", "check_against_measurements": {"summary": "Against measurements on dense films and bulk glasses of oxides and oxynitrides, this method's mean error, and its root-mean-square error in a change, were: density 1% low and 5% (45 cases); Young's modulus 18% low and 21% (29 cases); index 1% high and 3% (34 cases); dielectric constant κ 3% low and 37% (76 cases); Tauc gap 13% low and 23% (31 cases, and 1 with no value). Over amorphous materials of all sorts, they were 1% high and 2% for 50 bond lengths, and 1% high and 13% for 53 coordination numbers. No formation energy or thermal conductivity was compared.", "properties": {"density": {"bar": "met", "least_change_taken_as_resolved": "12%"}, "Young's modulus": {"bar": "missed, with an error in a change of 21% (23% among films), against a bar of 11% and 64% for predicting no change", "least_change_taken_as_resolved": "26%"}, "refractive index": {"bar": "missed, with an error in a change of 4.1% among films, against a bar of 3.5% and 19% for predicting no change", "least_change_taken_as_resolved": "7%"}, "dielectric constant κ": {"bar": "missed, with an error in a change of 37% (45% among films), against a bar of 15% and 90% for predicting no change", "least_change_taken_as_resolved": "57%"}, "Tauc gap": {"bar": "missed, with an error in a change of 23%, against a bar of 9% and 39% for predicting no change", "least_change_taken_as_resolved": "26%"}, "mean bond length": {"bar": "missed, with an error in a change of 2.7% among films, against a bar of 2% and 22% for predicting no change", "least_change_taken_as_resolved": "4%"}, "mean coordination number": {"bar": "missed, with an error in a change of 13% (15% among films), against a bar of 10% and 69% for predicting no change", "least_change_taken_as_resolved": "17%"}}}, "atoms_in_the_cell": {"Al": 14, "Hf": 17, "O": 63, "Zr": 4}, "density_g_per_cm3": 7.045, "youngs_modulus_gpa": 168.187, "mean_coordination": 5.771, "mean_bond_length_angstrom": 2.009, "formation_energy_ev_per_atom": -3.529, "bulk_modulus_gpa": 152.702, "shear_modulus_gpa": 63.88, "failures": [], "structure_from_the_learned_potential": {"cubic_cell_side_angstrom": 10.417, "positions_angstrom": {"Al": [[2.35, 6.408, 5.014], [3.956, 1.698, 8.778], [5.559, 6.06, 1.497], [0.752, 6.237, 0.546], [0.412, 9.041, 1.308], [0.717, 3.526, 7.606], [0.174, 0.395, 4.111], [2.001, 9.744, 8.915], [7.187, 7.574, 6.861], [1.341, 6.569, 7.975], [5.879, 8.597, 4.453], [8.448, 2.889, 3.584], [2.855, 6.703, 2.15], [9.959, 1.175, 7.921]], "Hf": [[5.208, 2.226, 4.93], [8.606, 6.728, 9.412], [3.719, 4.272, 7.101], [1.88, 1.242, 1.259], [7.707, 0.466, 5.379], [1.187, 3.752, 3.073], [9.719, 5.809, 4.984], [3.013, 9.537, 3.831], [7.677, 0.525, 2.01], [10.411, 8.668, 6.584], [3.754, 7.393, 9.266], [4.855, 9.788, 7.036], [4.818, 9.573, 1.073], [9.146, 3.104, 0.153], [2.192, 1.513, 5.957], [8.254, 7.763, 2.33], [7.309, 10.273, 9.221]], "O": [[1.14, 1.931, 4.164], [10.196, 7.246, 8.292], [2.902, 2.814, 2.365], [1.976, 6.255, 9.629], [4.339, 7.241, 0.824], [3.322, 1.84, 10.406], [1.78, 4.965, 7.413], [9.791, 5.075, 10.317], [2.275, 8.173, 8.007], [7.299, 5.919, 7.827], [1.1, 10.201, 0.056], [3.493, 9.332, 9.96], [8.855, 7.444, 6.086], [9.656, 7.483, 0.62], [2.487, 2.679, 7.783], [4.282, 5.778, 2.839], [4.909, 3.165, 8.495], [9.521, 10.001, 5.368], [4.469, 5.685, 8.447], [5.68, 4.029, 6.107], [6.756, 6.409, 2.747], [5.255, 8.174, 8.088], [7.825, 2.566, 5.277], [3.832, 5.783, 5.635], [5.457, 0.462, 8.922], [7.928, 2.734, 1.87], [6.207, 7.092, 5.362], [9.64, 7.036, 3.429], [6.883, 6.244, 0.099], [6.743, 9.261, 6.161], [5.24, 4.416, 0.704], [4.858, 8.795, 2.952], [3.373, 3.102, 5.444], [1.517, 9.959, 5.317], [0.361, 2.627, 1.397], [8.293, 0.767, 7.588], [0.307, 2.048, 6.587], [7.727, 3.604, 8.991], [0.443, 10.093, 8.013], [9.737, 4.499, 6.812], [1.047, 7.047, 6.043], [3.121, 0.348, 7.736], [4.278, 8.871, 5.371], [5.751, 1.047, 1.237], [9.194, 9.567, 1.823], [2.494, 7.544, 3.706], [1.627, 7.754, 1.279], [7.787, 5.116, 5.082], [7.871, 8.435, 8.509], [5.606, 3.504, 3.374], [1.659, 5.332, 1.812], [9.65, 4.129, 3.571], [9.018, 1.162, 3.562], [7.403, 9.123, 3.588], [1.302, 5.083, 4.551], [6.432, 0.967, 3.801], [3.412, 0.195, 2.102], [5.85, 1.119, 6.432], [10.335, 2.576, 8.972], [3.739, 0.824, 4.737], [8.39, 1.058, 10.404], [6.84, 9.269, 0.693], [1.073, 10.101, 2.713]], "Zr": [[7.808, 3.992, 6.757], [5.61, 5.445, 4.457], [4.743, 2.734, 1.671], [6.051, 4.716, 9.269]]}}, "structure_relaxed_by_dft": {"cubic_cell_side_angstrom": 10.409, "positions_angstrom": {"Al": [[2.35, 6.402, 5.011], [3.95, 1.697, 8.776], [5.569, 6.059, 1.493], [0.756, 6.232, 0.542], [0.407, 9.029, 1.296], [0.72, 3.528, 7.611], [0.163, 0.385, 4.106], [2.0, 9.734, 8.903], [7.153, 7.573, 6.873], [1.347, 6.566, 7.958], [5.873, 8.591, 4.443], [8.43, 2.894, 3.585], [2.856, 6.7, 2.145], [9.948, 1.179, 7.915]], "Hf": [[5.201, 2.223, 4.925], [8.609, 6.709, 9.391], [3.722, 4.266, 7.093], [1.863, 1.238, 1.273], [7.699, 0.46, 5.375], [1.18, 3.75, 3.076], [9.713, 5.805, 4.994], [3.012, 9.529, 3.823], [7.663, 0.526, 2.018], [10.4, 8.658, 6.583], [3.753, 7.381, 9.253], [4.845, 9.783, 7.025], [4.812, 9.57, 1.059], [9.137, 3.097, 0.163], [2.182, 1.509, 5.944], [8.251, 7.76, 2.321], [7.306, 10.269, 9.221]], "O": [[1.133, 1.919, 4.153], [10.201, 7.246, 8.291], [2.894, 2.798, 2.376], [1.98, 6.258, 9.615], [4.348, 7.239, 0.813], [3.317, 1.834, 10.407], [1.784, 4.962, 7.404], [9.793, 5.075, 10.309], [2.287, 8.166, 7.98], [7.289, 5.918, 7.824], [1.101, 10.192, 0.046], [3.489, 9.32, 9.934], [8.837, 7.44, 6.095], [9.648, 7.482, 0.62], [2.492, 2.675, 7.78], [4.287, 5.779, 2.825], [4.913, 3.16, 8.492], [9.513, 9.997, 5.371], [4.47, 5.685, 8.423], [5.673, 4.016, 6.102], [6.761, 6.399, 2.751], [5.282, 8.158, 8.072], [7.801, 2.559, 5.269], [3.832, 5.775, 5.628], [5.447, 0.459, 8.918], [7.917, 2.74, 1.869], [6.201, 7.09, 5.358], [9.634, 7.033, 3.431], [6.89, 6.251, 0.108], [6.733, 9.256, 6.164], [5.247, 4.424, 0.703], [4.864, 8.788, 2.939], [3.363, 3.097, 5.435], [1.511, 9.947, 5.307], [0.351, 2.632, 1.401], [8.278, 0.783, 7.585], [0.302, 2.057, 6.584], [7.728, 3.613, 8.99], [0.438, 10.088, 8.006], [9.726, 4.502, 6.824], [1.045, 7.041, 6.034], [3.109, 0.348, 7.731], [4.274, 8.86, 5.36], [5.743, 1.052, 1.238], [9.192, 9.565, 1.821], [2.496, 7.535, 3.703], [1.63, 7.747, 1.275], [7.784, 5.108, 5.09], [7.887, 8.439, 8.513], [5.601, 3.493, 3.367], [1.663, 5.322, 1.81], [9.639, 4.127, 3.582], [9.003, 1.164, 3.562], [7.406, 9.116, 3.589], [1.304, 5.077, 4.556], [6.414, 0.952, 3.799], [3.403, 0.179, 2.088], [5.834, 1.114, 6.434], [10.333, 2.566, 8.977], [3.735, 0.816, 4.733], [8.388, 1.064, 10.4], [6.839, 9.273, 0.702], [1.07, 10.092, 2.706]], "Zr": [[7.793, 3.974, 6.761], [5.614, 5.441, 4.448], [4.725, 2.74, 1.651], [6.046, 4.724, 9.26]]}}, "run_times": ["melt and quench on the learned potential PET-MAD-S 1.6 (with VASP's single points, to correct its pressure), 6 runs (98 to 101 atoms): 3,508 to 4,659 s each on 4 vCPUs (Intel Xeon).", "r²SCAN+rVV10 relaxation in VASP, 6 runs (98 to 101 atoms): 358 to 732 s each on 16 vCPUs (AMD EPYC).", "r²SCAN response to a field in VASP, 4 runs (98 to 101 atoms): 761 to 1,498 s each on 16 vCPUs (AMD EPYC, Intel Xeon).", "r²SCAN+rVV10 force constants in VASP, 4 runs (98 to 101 atoms): 578 to 878 s each on 16 vCPUs (AMD EPYC, Intel Xeon).", "r²SCAN+rVV10 elastic constants in VASP, 6 runs (98 to 101 atoms): 731 to 1,139 s each on 16 vCPUs (AMD EPYC, Intel Xeon).", "HSE06 levels in VASP, 4 runs (98 to 101 atoms): 125 to 200 s each on 16 vCPUs (AMD EPYC, Intel Xeon).", "r²SCAN optical spectrum in VASP, 4 runs (98 to 101 atoms): 438 to 824 s each on 16 vCPUs (AMD EPYC, Intel Xeon)."]}